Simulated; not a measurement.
{"formula": "LiF", "space_group": "Fm-3m", "property": "the elastic constants, and the bulk, shear and Young's moduli", "method": {"name": "small strains, starting from the crystal as relaxed in RPBE", "program": "our DFT code", "run_in": "RPBE", "as_run": ["Our DFT code strained the relaxed crystal, in RPBE."], "in_general": "The cell is strained slightly along each independent direction, its atoms are relaxed, and the elastic constants are read from the stresses, in the ground state's own method and magnetic order. The moduli are Hill's means for a dense polycrystal at 0 K. They say how a perfect crystal gives at first, and nothing of when it yields or breaks. Our DFT code, VASP or ABINIT gives the forces and stresses, and our own scripts fit the constants to them. Outside our DFT code they also relax the atoms, and they correct VASP's stress for its cutoff."}, "notes": ["Our DFT code strained the relaxed crystal, in RPBE."], "values": {"bulk_modulus_in_GPa": 58, "shear_modulus_in_GPa": 39, "Young's_modulus_in_GPa": 95}, "structure": {"cell": {"a": 4.158}, "sites": [["Li", "4a", 0, 0, 0], ["F", "4b", 0.5, 0.5, 0.5]], "relaxed_in": "RPBE", "starting_structure": "a measured one from the Crystallography Open Database"}, "notes_on_the_results": {"notes": ["Elastic constants in GPa (atoms relaxed under strains of about 1%): C₁₁ = 87.5, C₁₂ = 43.7, C₄₄ = 56.4.", "A polycrystal, by Hill's mean: bulk modulus 58.3 GPa, shear modulus 38.6 GPa, Young's modulus 94.8 GPa, Poisson's ratio 0.23."]}, "run_times": {"this_calculation": ["Our DFT code, RPBE relaxation in a fixed cell for the elastic constants, 2 runs (2 atoms, 10×10×10 k-mesh, 1 step): 1 s each on 4 vCPUs (Intel Xeon)."]}}